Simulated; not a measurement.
{"step": "CH2CNHC* → CH2CNC* + H*", "face": "Ru(0001)", "about": "Part of a network of reactions for the thermal atomic layer deposition of Ru on itself. The slab was cut from the crystal at rev-vdW-DF2's lattice (a = 2.711, c = 4.276 Å), and is 6.4 Å thick, with its lowest 50% of atoms held. In rev-vdW-DF2's tests of this slab with Cl, CO and an adatom, a finer k-mesh than the energies' moved an energy of adsorption by up to 0.01 eV (0.5%), a wider cell (where the site was the same) by 0.01 eV (0.6%), and more held layers by 0.07 eV (3.3%), where the percentages are of those energies' mean size.", "method": "Plane-wave PAW DFT in our DFT code. rev-vdW-DF2 made the structures and vibrations, from starts that learned potentials proposed, and r²SCAN+rVV10, optB88-vdW and RPBE are single points on those structures. optB88-vdW is close kin to rev-vdW-DF2, so their agreement shows little, and RPBE has no dispersion, so it binds large fragments too weakly. A star marks what is adsorbed. Each fragment is alone in its cell on a clean face, where a film that grows is crowded and rough. Energies are electronic, with no zero-point energy unless they say so. The slab is Ru64, with its lowest 32 atoms held, in a cell of 1.02 nm² by 22.5 Å, with a dipole correction. Its k-mesh is 2×2 shifted for structures and 3×3 shifted for energies, which are extrapolated from a Gaussian smearing of 0.2 eV. Each energy had a search for lower electronic states. rev-vdW-DF2's also tested for a magnet, and the other methods have spin only where it found one. Wavenumbers are with the slab held still, so by the reduced mass the stretch of a bond to one of its atoms is too low, by up to about half where that atom is much the lighter. Reactants and products are each at their lowest found, and apart, from runs that aren't among those timed here. Atoms count as bonded within 1.22 times the sum of their covalent radii plus 0.1 Å, and hollows of different stacking aren't told apart.", "search": "The learned potential PET-MAD began 18 scans and 40 guesses with the bonds half made, and refined the lowest, which it also tried at 24 other places. Another learned potential climbed from 32 copies of the lowest tops. DFT tried 2 of the lowest paths, and a lower one may exist. Moves between sites and conformers are taken to be faster than the step. One calculator jumped between all these structures, which is the likely cause of any warning on its trajectory's energy.", "known_errors": ["Against 15 barriers of small molecules on Ru, Rh, Ir and NiAl, derived from measurements (three are those of functionals that match molecular beams, one of them RPBE), the mean absolute error was 0.41 eV (46% of the mean size) in rev-vdW-DF2, 0.50 (55%) in r²SCAN+rVV10, 0.35 (39%) in optB88-vdW and 0.16 (18%) in RPBE. On average rev-vdW-DF2 put the 7 from the gas 0.56 eV (77%) too low, the 5 splittings on the surface 0.29 eV (31%) too low and the 3 recombinations 0.28 eV (22%) too high. In rev-vdW-DF2, 29 differences between them of over 0.2 eV (0.87 on average) were 58% off, and 86% had the right sign. So rev-vdW-DF2 missed our pass mark (0.2 eV and 25%, with differences under 50% off and 85% right in sign). RPBE met it. Trends between faces are barely tested. No measured case had a halogen, a precursor or a large ligand, or was on Mo or a silicide.", "A random 162 steps were searched again on PET-MAD alone, about three times as hard and from another seed. In rev-vdW-DF2 its top was over 0.1 eV lower (about 14% of a typical barrier) in 24, and that much higher in 11. Only 10 of the lower ones were converged saddles that lead to the products, and those were at most 0.5 eV lower.", "As a test of the program alone, VASP made r²SCAN+rVV10 single points on the same structures for 1099 steps of smaller fragments without spin. Its barriers differed from our DFT code's by a mean 0.004 eV (0.6% of their mean size), and by at most 0.03."], "outcome": "The top is a saddle that was converged on DFT's forces, with a negative curvature along its mode. DFT relaxations from its two sides gave the structures before and after it. Those could stop at 0.05 eV/Å, so either may be a shelf and no true minimum.", "top_above_the_reactants_eV": {"rev-vdW-DF2": 1.23, "r²SCAN+rVV10": 1.3, "optB88-vdW": 1.27, "RPBE": 1.25, "range": "0.07 eV, 6% of their mean size (0.07 eV without RPBE)"}, "reaction_energy_eV": {"rev-vdW-DF2": 0.04, "r²SCAN+rVV10": 0.01, "optB88-vdW": 0.05, "RPBE": 0.02, "range": "0.04 eV, of values near zero (0.04 eV without RPBE)", "signs": "too near zero to tell"}, "rates": {"about": "By transition-state theory, at kT/h over the highest in free energy of the top and the two sides, with no tunnelling, diffusion or count of equivalent paths. Where two fragments meet, a constant is per site, and is to be multiplied by both coverages. The adsorbate's atoms vibrate harmonically on a rigid slab, with imaginary modes and those under 50 cm⁻¹ raised to that, which understates the entropy of what is loosely bound.", "°C": [200, 300, 400], "forward": {"rev-vdW-DF2_zero_point_change_to_the_top_eV": -0.2, "rev-vdW-DF2_prefactor_over_the_top_at_300_°C_per_s": "1.0e+13", "log10_rate_constant_per_s": {"rev-vdW-DF2": [2.0, 4.0, 5.4], "r²SCAN+rVV10": [1.2, 3.3, 4.8], "optB88-vdW": [1.5, 3.6, 5.0], "RPBE": [1.7, 3.8, 5.2], "range": [0.8, 0.7, 0.6], "range_without_RPBE": [0.8, 0.7, 0.6]}}, "backward": {"rev-vdW-DF2_zero_point_change_to_the_top_eV": -0.03, "rev-vdW-DF2_prefactor_over_the_top_at_300_°C_per_s": "8.6e+12", "log10_rate_constant_per_s": {"rev-vdW-DF2": [0.6, 2.8, 4.3], "r²SCAN+rVV10": [-0.6, 1.8, 3.5], "optB88-vdW": [0.2, 2.5, 4.1], "RPBE": [0.2, 2.4, 4.0], "range": [1.2, 1.0, 0.8], "range_without_RPBE": [1.2, 1.0, 0.8]}}}, "in_rev-vdW-DF2": {"apart": {"CH2CNHC*": "C to 3 Ru (×2); N to 1 Ru; C to 1 Ru", "CH2CNC*": "C to 3 Ru; N to 1 Ru; C to 2 Ru; C to 1 Ru", "H*": "H to 3 Ru"}, "along_the_path": {"before": {"eV_against_the_top_on_the_structures_mesh": -1.23, "parting_N2–H3_Å": 1.03, "bonded": "C to 3 Ru (×2); N to 1 Ru; C to 1 Ru"}, "top": {"eV_against_the_top_on_the_structures_mesh": 0.0, "parting_N2–H3_Å": 1.48, "bonded": "C to 3 Ru; N to 1 Ru; H to 1 Ru; C to 2 Ru; C to 1 Ru"}, "after": {"eV_against_the_top_on_the_structures_mesh": -1.19, "parting_N2–H3_Å": 3.78, "bonded": "C to 3 Ru; N to 1 Ru; H to 3 Ru; C to 2 Ru; C to 1 Ru"}}, "at_the_top": {"bonds_to_the_slab_Å": {"C1–Ru(s)": [1.98, 2.04, 2.1], "N2–Ru(s)": [2.14], "H3–Ru(s)": [1.83], "C4–Ru(s)": [2.08, 2.3], "C5–Ru(s)": [2.21]}, "own_bonds_Å": {"C1–N2": 1.4, "N2–C4": 1.44, "C4–C5": 1.44, "C5–H6": 1.1, "C5–H7": 1.09}, "bader_charge_e": -0.92, "bader_charges_e": {"C1": -0.1, "N2": -0.9, "H3": 0.09, "C4": 0.05, "C5": -0.15, "H6": 0.04, "H7": 0.05}, "work_function_eV": {"clean": 5.3, "with_it": 5.18}, "d_band_centre_of_the_bonded_atoms_when_clean_eV": -1.46, "largest_move_of_a_slab_atom_Å": 0.13, "wavenumbers_cm-1": "1307i 181 224 310 347 437 463 508 556 603 623 773 826 887 1006 1059 1168 1303 1396 2969 3055", "structure_Å": "C1 0.00 0.00 1.26; N2 -0.16 1.17 2.01; H3 0.98 1.97 1.53; C4 -1.33 1.95 1.68; C5 -1.37 3.30 2.18; H6 -0.53 3.62 2.82; H7 -2.34 3.67 2.52; Ru(s) -1.34 -0.84 0.06; Ru(s) 0.15 1.63 -0.05; Ru(s) 1.50 -0.79 0.12; Ru(s) -2.60 1.53 0.09; Ru(s) -1.25 3.92 0.06"}}, "run_times": ["a search for a fragment's poses with the learned potential PET-MAD (71 atoms): 188 s on 16 vCPUs (AMD EPYC).", "a search for a step's saddles with the learned potential PET-MAD (71 atoms): 296 s on 16 vCPUs (AMD EPYC).", "rev-vdW-DF2 search for a saddle and its ends in our DFT code, with the learned potential PET-MAD choosing the steps (71 atoms): 793 s on 16 vCPUs (AMD EPYC).", "rev-vdW-DF2 relaxation of a slab in our DFT code (64 atoms): 29 s on 16 vCPUs (AMD EPYC).", "rev-vdW-DF2 single point on a slab in our DFT code, with a search for lower electronic states, 3 runs (64 to 71 atoms): 16 to 310 s each on 16 vCPUs (AMD EPYC).", "r²SCAN+rVV10 single point on a slab in our DFT code, with a search for lower electronic states, 2 runs (64 to 71 atoms): 126 to 130 s each on 16 vCPUs (AMD EPYC).", "optB88-vdW single point on a slab in our DFT code, with a search for lower electronic states, 2 runs (64 to 71 atoms): 32 to 44 s each on 16 vCPUs (AMD EPYC).", "RPBE single point on a slab in our DFT code, with a search for lower electronic states, 2 runs (64 to 71 atoms): 24 to 39 s each on 16 vCPUs (AMD EPYC).", "searches for saddles and their ends with a learned potential, and not DFT (71 atoms): 9 s on one shared H100.", "rev-vdW-DF2 force constants of an adsorbate by finite differences in our DFT code, 2 runs (71 atoms): 251 to 273 s each on 16 vCPUs (AMD EPYC)."]}